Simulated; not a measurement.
{"formula": "Sr2Ag3ZnIn4", "space_group": "P-4m2", "property": "electric field gradients and quadrupole couplings", "method": {"name": "r²SCAN", "program": "dft", "known_error": "In our tests on 74 crystals, 83 quadrupole couplings of various elements lay typically 10% from the measured ones, and within 25% four times in five, though small ones can be far off."}, "notes": ["The gradients are for atoms at rest. Vzz is the tensor's principal value of largest size. A coupling is the size of eQVzz/h, for the isotope's tabulated quadrupole moment Q (Stone, IAEA, INDC(NDS)-0833, 2021). A site's number counts its element's sites in the structure's order.", "Spin–orbit coupling is left out, which can move the gradients at and beside In. In our tests it moved some heavy elements' by next to nothing, and Bi's in Bi₂Se₃ by over half."], "structure": {"cell": {"a": 4.661, "c": 11.557}, "sites": [["Sr", "2g", 0, 0.5, 0.2434], ["Ag", "1a", 0, 0, 0], ["Ag", "2g", 0, 0.5, 0.6385], ["Zn", "1b", 0.5, 0.5, 0], ["In", "1c", 0.5, 0.5, 0.5], ["In", "1d", 0, 0, 0.5], ["In", "2g", 0, 0.5, 0.8746]], "relaxed_in": "r²SCAN", "starting_structure": "a calculated one from the Alexandria database"}, "values": {"sites": {"Sr": {"Vzz_1e21_V_per_m2": 1.84, "asymmetry": 0.18, "isotope": "87Sr", "quadrupole_coupling_size_MHz": 13.6, "highest_NQR_line_MHz": 2.26}, "Ag1": {"Vzz_1e21_V_per_m2": null}, "Ag2": {"Vzz_1e21_V_per_m2": -1.16, "asymmetry": 0.27}, "Zn": {"Vzz_1e21_V_per_m2": -0.74, "asymmetry": 0.0, "isotope": "67Zn", "quadrupole_coupling_size_MHz": 2.19, "highest_NQR_line_MHz": 0.658}, "In1": {"Vzz_1e21_V_per_m2": -5.49, "asymmetry": 0.0, "Vzz_axis": "along c", "isotope": "115In", "quadrupole_coupling_size_MHz": 103, "highest_NQR_line_MHz": 17.1}, "In2": {"Vzz_1e21_V_per_m2": -5.5, "asymmetry": 0.0, "Vzz_axis": "along c", "isotope": "115In", "quadrupole_coupling_size_MHz": 103, "highest_NQR_line_MHz": 17.1}, "In3": {"Vzz_1e21_V_per_m2": -1.5, "asymmetry": 0.39, "Vzz_axis": "at right angles to c", "isotope": "115In", "quadrupole_coupling_size_MHz": 28.0, "highest_NQR_line_MHz": 4.61}}}, "ground_state": {"method": "r²SCAN", "program": "dft", "energy_above_hull_meV_per_atom": 47, "magnetic_order": "none"}, "notes_on_the_results": {"notes": ["In 10²¹ V/m², Vzz comes out as +0.06 (asymmetry 0.00) at Ag1. That isn't given as a value, since it changes much with the k-points.", "By Löwdin's projections, In1's p orbital along the axis of Vzz holds 0.88 electrons, and the two across it 0.71 each on average; In2's p orbital along the axis of Vzz holds 0.87 electrons, and the two across it 0.71 each on average; In3's p orbital along the axis of Vzz holds 0.96 electrons, and the two across it 0.87 each on average. These counts move charge from anions to cations, so they compare only between sites with like neighbours, and to about 0.03 electron. In our tests an imbalance of under 0.2 electron followed the gradient poorly.", "At Sr, Ag2 and Zn, a coarser mesh of k-points may change the gradient by up to a quarter, or by 0.04 × 10²¹ V/m² where it is small."]}, "run_times": {"this_property": ["r²SCAN single point with electric field gradients, 2 runs (10 atoms): 16 s (768 k-points) and 33 s (1,620 k-points) on 16 vCPUs (AMD EPYC).", "r²SCAN single point (10 atoms, 384 k-points): 50 s on 4 vCPUs (AMD EPYC).", "Together these used 16 vCPU-minutes."]}}